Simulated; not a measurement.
{"formula": "HgIn2Te4", "space_group": "I-42m", "property": "the elastic constants, and the bulk, shear and Young's moduli", "method": {"name": "small strains, starting from the crystal as relaxed in MS2", "program": "VASP 6.6.1", "run_in": "MS2", "as_run": ["VASP strained the relaxed crystal, in MS2."], "in_general": "The cell is strained slightly along each independent direction, its atoms are relaxed, and the elastic constants are read from the stresses, in the ground state's own method and magnetic order. The moduli are Hill's means for a dense polycrystal at 0 K. They say how a perfect crystal gives at first, and nothing of when it yields or breaks. Our DFT code, VASP or ABINIT gives the forces and stresses, and our own scripts fit the constants to them. Outside our DFT code they also relax the atoms, and they correct VASP's stress for its cutoff.", "caveats": ["Two orderings of Hg and In have been reported. This is the one in I-42m, and the one in I-4 is calculated apart."]}, "notes": ["VASP strained the relaxed crystal, in MS2."], "structure": {"cell": {"a": 6.229, "c": 12.616}, "sites": [["Hg", "2a", 0, 0, 0], ["In", "4d", 0, 0.5, 0.25], ["Te", "8i", 0.277, 0.277, 0.1125]], "relaxed_in": "MS2", "starting_structure": "a guess, made by ordering Hg and In as in a defect stannite, in the cell of an entry of the Crystallography Open Database"}, "values": {"bulk_modulus_in_GPa": 24, "shear_modulus_in_GPa": 14, "Young's_modulus_in_GPa": 35}, "notes_on_the_results": {"notes": ["Elastic constants in GPa (atoms relaxed under strains of about 1%, x along a and y in the plane of a and b): C₁₁ = 36.9, C₁₂ = 22.2, C₁₃ = 17.1, C₃₃ = 34.3, C₄₄ = 17.7, C₆₆ = 23.8.", "A polycrystal, by Hill's mean: bulk modulus 24.4 GPa, shear modulus 14.0 GPa, Young's modulus 35.3 GPa, Poisson's ratio 0.26."]}, "run_times": {"this_calculation": ["The learned potential PET-OMat, finite-difference Hessian to precondition DFT's relaxation, 5 runs (7 atoms): 11 to 16 s each on 4 vCPUs (AMD EPYC), summing to 71 s.", "VASP, MS2 relaxation in a fixed cell for the elastic constants, 5 runs (7 atoms, 200 k-points): from 4.2 min (2 steps) to 13 min (8 steps) on 16 vCPUs, summing to 41 min.", "Together these used 11 vCPU-hours."]}}